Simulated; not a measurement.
{"formula": "FeCoGe4", "space_group": "I4/mcm", "property": "Bader charges", "method": {"name": "r²SCAN, with Bader's analysis of the density", "program": "our DFT code", "known_error": "In our tests on over 100 crystals, our DFT code's and VASP's mean charges of an element differed by 0.01 e in the median, and by about 0.3 e at most, in perchlorates, where our DFT code's match a calculation with all the electrons."}, "notes": ["A Bader charge is not an oxidation state: in a salt it's usually smaller, and in an alloy it also counts how the atoms share the space.", "Our own script averages the atoms' charges, and gives any maximum of the density on a bond between two like atoms of a non-metal or metalloid to those atoms.", "Electrons between the atoms, as in an electride, count as an atom's unless the density has a maximum there.", "The remaining notes are on the crystal's structure and ground state.", "r²SCAN puts the magnetic metals Cr, Fe and Co too low in energy beside many of their compounds, so one that has been made can seem unstable, most of all where that element is among its competing phases.", "r²SCAN can give a metal moments that are too large, or that the real one lacks, and can choose the wrong order."], "values": {"mean_charges_e": {"Fe": 0.26, "Co": -0.27, "Ge": 0.0}, "mean_basin_volumes_Å3": {"Fe": 11.7, "Co": 11.6, "Ge": 15.7}}, "structure": {"cell": {"a": 5.775, "c": 10.34}, "sites": [["Fe", "4c", 0, 0, 0], ["Co", "4a", 0, 0, 0.25], ["Ge", "16l", 0.1566, 0.6566, 0.1324]], "relaxed_in": "r²SCAN", "starting_structure": "a calculated one from the Alexandria database"}, "ground_state": {"method": "r²SCAN", "program": "our DFT code", "energy_above_hull_meV_per_atom": 201, "magnetic_order": "antiferromagnetic"}, "run_times": {"this_property": ["Our DFT code, r²SCAN single point with Bader charges (12 atoms, 600 k-points, spin-polarised): 47 s on 16 vCPUs (AMD EPYC)."]}}